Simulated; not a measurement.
{"title": "Ga in place of In, by its depth in InAs(001)-β2(2×4)", "sort": "surface segregation", "process": "epitaxy on InAs from the vapour, or its doping, pretreatment or contamination", "equation": "Ga (deep) + In (shallow) → Ga (shallow) + In (deep)", "surface": "InAs(001)-β2(2×4): two As dimers on top and one in a trench. It is clean.", "series": [{"series": "surface segregation, as the face changes (dopant: Ga; its sublattice: cation sites; crystal: InAs; cover: none)", "what_changes": "the face", "here": "(001)-β2(2×4)"}, {"series": "surface segregation, as the dopant changes (its sublattice: cation sites; crystal: InAs; face: (001)-β2(2×4); cover: none)", "what_changes": "the dopant", "here": "Ga"}], "method": {"slab": "The slab has 11 atomic layers, and was built at the bulk's r²SCAN+rVV10 lattice constants. Its lowest two layers are held, as is the underside's ending of H on three dangling bonds in four. The top's reconstruction and cover were chosen, and weren't tested against others. The dopant was relaxed from the lattice's sites. No other form, such as an interstitial, was searched for. For this record DFT relaxed all but the 56 held atoms of the slab's 188 (GaIn₇₅As₈₈H₂₄), in a periodic cell of 17.20 by 17.20 Å at 90° (2.96 nm²) that is 27.5 Å high.", "dft": "Plane-wave PAW DFT in our DFT code, with a cutoff of 510 eV (around which the plane waves fade out), the single k-point (0.25, 0.25), Gaussian smearing of 0.02 eV and a dipole correction. Structures were converged on r²SCAN+rVV10's own forces, to 0.03 eV/Å unless a doubt says otherwise, by our optimiser, in which a learned potential only chooses the next point. Each energy is then a single point with a search for lower electronic states, magnetic ones included. The values in HSE06-D3(BJ), rev-vdW-DF2 and RPBE are such single points on r²SCAN+rVV10's structures, and not those methods' own minima or saddles. RPBE has no dispersion term, so can put a state that dispersion binds, as it does a large adsorbed molecule, far too high.", "search": "Each slab was relaxed by DFT from the built lattice, with no search for rebuilt forms, so a lower form may exist."}, "known_errors": ["This sort of step missed our check against measurements. Against 6 measured segregation enthalpies on Si(001) and Ge(001), r²SCAN+rVV10 was off by 0.29 eV on average (53% of their mean size), and too low in 4. On the same structures the error was 0.30 eV (53%) in HSE06-D3(BJ), 0.26 eV (47%) in rev-vdW-DF2, 0.28 eV (51%) in RPBE. Of 9 differences over 0.3 eV between those cases, r²SCAN+rVV10 had the right sign in 8, and was off by 0.39 eV (72%) on average. The references are all one laboratory's, from growth that may not have reached equilibrium, and no compound was checked.", "On our structures, mostly of non-metals, VASP's single points repeated 133 of r²SCAN+rVV10's barriers to 0.008 eV on average (1% of their mean size), and 159 reaction energies to 0.012 eV (1%). A finer k-mesh moved such values by under 0.01 eV on average (under 1%), and by 0.17 eV at most.", "Segregation energies can depend more on the k-mesh than that average, where the dopant gives a carrier. A dopant can also give its carrier to the surface's own states, and its energy then needn't have levelled off by the deep reference's layer.", "Energies are electronic ones, extrapolated to no smearing, with no zero-point, thermal or entropy terms and no spin–orbit coupling. They hold for this slab and coverage, and the slab's size wasn't varied for this case."], "values": [{"quantity": "segregation energy to the second atomic layer (a fourfold site)", "definition": "The neutral slab's energy with the Ga atom there, less that with it in the sixth atomic layer, so it's negative where the shallower site is favoured. There is one Ga atom to 296 Å² of the face, so neither state is the dilute bulk's. Where a layer has several such sites, the lowest counts.", "eV": {"r²SCAN+rVV10": 0.16, "HSE06-D3(BJ)": 0.15, "rev-vdW-DF2": 0.16, "RPBE": 0.16}, "agreement": "The slab's 3 methods with dispersion agree on the sign, and span 0.01 eV, or 6% of r²SCAN+rVV10's value. RPBE, without dispersion, has the same sign as r²SCAN+rVV10."}, {"quantity": "segregation energy to the second atomic layer (a threefold site)", "definition": "As for the value before, at this site.", "eV": {"r²SCAN+rVV10": 0.1, "HSE06-D3(BJ)": 0.12, "rev-vdW-DF2": 0.1, "RPBE": 0.09}, "agreement": "The slab's 3 methods with dispersion agree on the sign, and span 0.02 eV. RPBE, without dispersion, has the same sign as r²SCAN+rVV10."}, {"quantity": "segregation energy to the fourth atomic layer", "definition": "As for the value before, at this site.", "eV": {"r²SCAN+rVV10": -0.01, "HSE06-D3(BJ)": -0.02, "rev-vdW-DF2": -0.02, "RPBE": -0.03}, "agreement": "The slab's 3 methods with dispersion agree on the sign, and span 0.01 eV."}], "states": {"about": "All of these are r²SCAN+rVV10's, unless a key names another method. An atom's number is its place in the cell, and a bonded neighbour is any atom within about 1.3 times the sum of the covalent radii, which at a saddle can be a mere contact. Bader's charges are left out where their basins were doubtful, and on a slab with covalent bonds between like atoms, where their signs can mislead. Löwdin's are on another scale, and are too positive by the electrons that their orbitals miss, as their mean shows. A slab's gap and edges are those of the whole thin slab at its k-points, surface states and underside included, so they aren't the material's own. Those points omit Γ, so they can overstate even the slab's gap, and serve only to compare states. The dipole is the whole cell's, and is positive where its positive end is on top.", "each": [{"state": "Ga in the second atomic layer (a fourfold site)", "formula": "GaIn₇₅As₈₈H₂₄", "forms_relaxed_by_dft": 1, "bonded_neighbours_Å": {"Ga13": "As30 2.44, As3 2.53, As4 2.53, As26 2.60"}, "loewdin_charges_e": {"Ga13": 0.05, "mean of all atoms": 0.02}, "gap_eV": {"r²SCAN+rVV10": 1.09, "HSE06-D3(BJ)": 1.43}, "band_edges_from_the_vacuum_eV": {"r²SCAN+rVV10": {"highest_filled": -5.3, "lowest_empty": -4.21}, "HSE06-D3(BJ)": {"highest_filled": -5.49, "lowest_empty": -4.06}}, "dipole_e_Å": -0.64, "positions_Å": "As3 4.62 7.27 22.15; As4 8.47 7.26 22.15; Ga13 6.54 6.78 20.58; As26 6.54 4.43 19.46; As30 6.55 8.54 18.88"}, {"state": "Ga in the second atomic layer (a threefold site)", "formula": "GaIn₇₅As₈₈H₂₄", "forms_relaxed_by_dft": 2, "bonded_neighbours_Å": {"Ga17": "As6 2.40, As31 2.42, As35 2.49"}, "loewdin_charges_e": {"Ga17": 0.2, "mean of all atoms": 0.02}, "gap_eV": {"r²SCAN+rVV10": 1.08, "HSE06-D3(BJ)": 1.42}, "band_edges_from_the_vacuum_eV": {"r²SCAN+rVV10": {"highest_filled": -5.32, "lowest_empty": -4.24}, "HSE06-D3(BJ)": {"highest_filled": -5.5, "lowest_empty": -4.08}}, "dipole_e_Å": -0.66, "positions_Å": "As6 8.78 9.95 22.11; Ga17 10.18 10.54 20.26; As31 10.95 8.69 18.90; As35 10.81 12.75 19.30"}, {"state": "Ga in the fourth atomic layer", "formula": "GaIn₇₅As₈₈H₂₄", "forms_relaxed_by_dft": 4, "bonded_neighbours_Å": {"Ga47": "As30 2.44, As59 2.47, As63 2.47, As31 2.50"}, "loewdin_charges_e": {"Ga47": 0.1, "mean of all atoms": 0.02}, "gap_eV": {"r²SCAN+rVV10": 1.09, "HSE06-D3(BJ)": 1.43}, "band_edges_from_the_vacuum_eV": {"r²SCAN+rVV10": {"highest_filled": -5.3, "lowest_empty": -4.21}, "HSE06-D3(BJ)": {"highest_filled": -5.48, "lowest_empty": -4.05}}, "dipole_e_Å": -0.64, "positions_Å": "As30 6.66 8.60 18.79; As31 10.80 8.62 18.73; Ga47 8.68 8.60 17.42; As59 8.68 6.49 16.15; As63 8.68 10.71 16.13"}, {"state": "Ga in the sixth atomic layer", "formula": "GaIn₇₅As₈₈H₂₄", "forms_relaxed_by_dft": 6, "bonded_neighbours_Å": {"Ga79": "As64 2.45, As99 2.47, As63 2.48, As95 2.49"}, "loewdin_charges_e": {"Ga79": 0.11, "mean of all atoms": 0.02}, "gap_eV": {"r²SCAN+rVV10": 1.09, "HSE06-D3(BJ)": 1.43}, "band_edges_from_the_vacuum_eV": {"r²SCAN+rVV10": {"highest_filled": -5.3, "lowest_empty": -4.21}, "HSE06-D3(BJ)": {"highest_filled": -5.48, "lowest_empty": -4.05}}, "dipole_e_Å": -0.64, "positions_Å": "As63 8.82 10.83 15.98; As64 12.83 10.80 15.91; Ga79 10.82 10.77 14.51; As95 10.83 8.68 13.17; As99 10.89 12.82 13.15"}]}, "run_times": ["r²SCAN+rVV10 relaxation in our DFT code, with the learned potential PET-MAD choosing the steps, 13 runs (188 atoms): 405 to 1,443 s each on 16 vCPUs (AMD EPYC, Intel Xeon).", "a run of our DFT code that needed more memory, 17 runs (188 atoms): 256 to 902 s each on 16 vCPUs (AMD EPYC, AMD EPYC 9755, Intel Xeon, Intel Xeon 6975P-C).", "r²SCAN+rVV10 single point in our DFT code, with a search for lower electronic states, 13 runs (188 atoms): 234 to 715 s each on 32 vCPUs (AMD EPYC, Intel Xeon).", "rev-vdW-DF2 single point in our DFT code, with a search for lower electronic states, 4 runs (188 atoms): 189 to 830 s each on 32 vCPUs (AMD EPYC, Intel Xeon).", "RPBE single point in our DFT code, with a search for lower electronic states, 4 runs (188 atoms): 469 to 765 s each on 16 vCPUs (AMD EPYC, AMD EPYC 9755, Intel Xeon).", "a run of our DFT code that needed more memory, 3 runs (188 atoms): 629 to 764 s each on 32 vCPUs (AMD EPYC, Intel Xeon).", "HSE06-D3(BJ) single point in our DFT code, with a search for lower electronic states, 4 runs (188 atoms): 64 to 68 s each on one H100."]}